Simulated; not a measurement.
{"material": "amorphous Si₀.₈Al₀.₂O₁.₃₈N₀.₃₅ on 4H-SiC", "family": "amorphous insulators on GaN and silicon carbide", "design": {"channel": "4H-SiC", "host": "Si", "guest": "Al", "share": 0.2, "nitrogen": 0.2}, "what": "one cell of amorphous Si₀.₈Al₀.₂O₁.₃₈N₀.₃₅", "formula": "Al9N15O61Si35", "method": "Quenched from the melt with the learned potential PET-MAD, which also gave the vibrations, and relaxed with its cell in r²SCAN (our DFT code). The gap with vibrations is from one snapshot, so its difference from the gap at rest is noisy. A gap is at Γ. It passes over one filled level for every 20 anions, and up to as many empty ones that are spread over fewer than ten atoms. The optical permittivity is from r²SCAN in VASP.", "check_against_measurements": {"summary": "Barriers for holes were compared with 18 photoemission values from three groups, mostly of simple oxides on GaN. A change of insulator within one group's values was 0.63 eV off, against 1.03 eV for predicting no change, but among the metal oxides alone it was hardly better than predicting no change. Barriers for electrons failed the same check (1.6 eV off, no better than no change), and oxynitrides, the interface's own dipole and the other properties are unchecked.", "properties": {"barrier for holes": {"bar": "missed, with an error in a change of 0.63 eV, where 0.5 was allowed and predicting no change gives 1.03", "least_change_taken_as_resolved": "0.65 eV"}}, "failed": {"barrier for electrons": "an error in a change of 1.63 eV, against a bar of 0.50 and 1.60 for predicting no change"}}, "known_limit": "Against 12 measured cases on GaN and SiC, ten of this method's conduction edges were within about 0.8 eV, as often high as low. MgO's was about 3 eV too low, and that of an oxide of Al and Ti 1.5 eV too high. So a change in the barrier for electrons between insulators was no better than predicting none.", "caveats": ["By our own rule, a cell is partly crystallised if its cations' strongest Bragg peak is over half a perfect crystal's. Glassy ones have 0.15 to 0.4 of it, and some lie between.", "The hybrid's gaps of these glasses can miss those of real films by about 2 eV either way. Silica's is 9.9 eV against a measured 8.9 (Afanas'ev and Stesmans, 2000), and MgO's barriers on GaN are 2.3 eV for holes and 0.1 for electrons, against a measured 1.2 and 2.8 (Supardan and colleagues, 2019)."], "quench_ps": 13.8, "partly_crystallised": false, "density_g_cm3": 2.263, "optical_permittivity_zz": 2.36, "gap_ev": {"r2scan": 4.484, "hse06": 5.406, "dielectric_dependent_pbe0": 7.704, "dielectric_dependent_pbe0_with_vibrations": 7.676}, "cations": {"Al": {"anions_around": 4.0, "median_bond_angstrom": 1.799}, "Si": {"anions_around": 3.971, "median_bond_angstrom": 1.638}}, "largest_force_left_ev_angstrom": 0.028, "structure_from_learned_potential": {"lattice_angstrom": [[12.078, 0.0, 0.0], [0.0, 12.078, 0.0], [0.0, 0.0, 12.078]], "sites_fractional": [["O", 0.9423, 0.5583, 0.2267], ["O", 0.3391, 0.746, 0.3346], ["O", 0.0566, 0.671, 0.0878], ["O", 0.6026, 0.2012, 0.8665], ["Si", 0.3535, 0.0978, 0.3352], ["O", 0.2585, 0.0547, 0.9174], ["Si", 0.4058, 0.2638, 0.4864], ["O", 0.762, 0.2671, 0.7219], ["Al", 0.1619, 0.5092, 0.7763], ["N", 0.6639, 0.0412, 0.4378], ["O", 0.584, 0.5509, 0.817], ["O", 0.4625, 0.3611, 0.7027], ["Si", 0.5274, 0.6716, 0.5751], ["O", 0.974, 0.9274, 0.7408], ["Si", 0.9523, 0.6055, 0.795], ["O", 0.3621, 0.2409, 0.8603], ["Si", 0.5286, 0.4285, 0.6019], ["Al", 0.2382, 0.9237, 0.8751], ["Si", 0.6063, 0.1194, 0.5478], ["Si", 0.2018, 0.9549, 0.49], ["Si", 0.3613, 0.8487, 0.6388], ["O", 0.8715, 0.1686, 0.3064], ["Si", 0.1968, 0.3494, 0.6312], ["Si", 0.9934, 0.2386, 0.3311], ["O", 0.0161, 0.8707, 0.0438], ["Si", 0.5936, 0.967, 0.317], ["Si", 0.7018, 0.115, 0.1154], ["O", 0.8004, 0.846, 0.1279], ["Al", 0.2154, 0.7481, 0.4066], ["O", 0.4413, 0.1327, 0.0178], ["O", 0.6232, 0.8672, 0.7601], ["Si", 0.7946, 0.0255, 0.9521], ["N", 0.9388, 0.7773, 0.2604], ["N", 0.9748, 0.7283, 0.8743], ["O", 0.3673, 0.2306, 0.3637], ["O", 0.1141, 0.008, 0.5732], ["Si", 0.7006, 0.7956, 0.6745], ["Si", 0.2895, 0.7284, 0.8436], ["N", 0.281, 0.8511, 0.5286], ["O", 0.5051, 0.6383, 0.2545], ["O", 0.4974, 0.0104, 0.8488], ["O", 0.4076, 0.6816, 0.8897], ["Si", 0.3792, 0.361, 0.8067], ["Si", 0.9065, 0.8406, 0.8153], ["N", 0.9036, 0.9406, 0.4772], ["O", 0.4756, 0.5479, 0.5842], ["O", 0.0385, 0.2031, 0.4503], ["N", 0.8823, 0.34, 0.544], ["O", 0.2726, 0.0983, 0.2255], ["O", 0.966, 0.3674, 0.3369], ["O", 0.7905, 0.1, 0.844], ["Si", 0.1888, 0.1804, 0.163], ["Si", 0.4845, 0.571, 0.9008], ["O", 0.2471, 0.3818, 0.7577], ["O", 0.9229, 0.1288, 0.6227], ["O", 0.4751, 0.0461, 0.3215], ["O", 0.6977, 0.2235, 0.5207], ["O", 0.0366, 0.5099, 0.841], ["N", 0.63, 0.082, 0.6807], ["O", 0.7569, 0.4397, 0.1804], ["Si", 0.7657, 0.9262, 0.4601], ["Si", 0.0285, 0.6629, 0.2215], ["O", 0.1296, 0.8856, 0.3891], ["N", 0.6674, 0.4342, 0.6214], ["Si", 0.7854, 0.7814, 0.2505], ["O", 0.6752, 0.2836, 0.3152], ["Al", 0.9362, 0.1079, 0.1811], ["O", 0.4916, 0.3642, 0.4892], ["O", 0.995, 0.5276, 0.4783], ["N", 0.304, 0.8486, 0.768], ["O", 0.1498, 0.479, 0.6218], ["O", 0.5251, 0.8555, 0.2814], ["O", 0.2354, 0.625, 0.7817], ["O", 0.4392, 0.7405, 0.6459], ["O", 0.7096, 0.8777, 0.5697], ["O", 0.0056, 0.6316, 0.67], ["Si", 0.4697, 0.7406, 0.3314], ["Si", 0.9095, 0.4354, 0.4403], ["Si", 0.0752, 0.5868, 0.566], ["Si", 0.0683, 0.7557, 0.9822], ["O", 0.6495, 0.0458, 0.0038], ["N", 0.2273, 0.2316, 0.0477], ["O", 0.5304, 0.5738, 0.0243], ["Al", 0.9759, 0.992, 0.6088], ["Si", 0.3152, 0.1666, 0.965], ["N", 0.6543, 0.6729, 0.6357], ["Al", 0.7331, 0.1702, 0.3734], ["O", 0.0875, 0.2765, 0.6424], ["Al", 0.524, 0.5433, 0.1582], ["O", 0.4791, 0.1595, 0.5338], ["O", 0.53, 0.7199, 0.4507], ["O", 0.1594, 0.6675, 0.5137], ["Al", 0.9879, 0.8939, 0.3616], ["Si", 0.5481, 0.9727, 0.7296], ["O", 0.2922, 0.2987, 0.5561], ["Si", 0.6968, 0.1657, 0.7745], ["O", 0.6633, 0.0572, 0.2281], ["N", 0.8352, 0.086, 0.073], ["Si", 0.5383, 0.1037, 0.9327], ["O", 0.2744, 0.0529, 0.4319], ["O", 0.8379, 0.9075, 0.9158], ["O", 0.4534, 0.9538, 0.639], ["O", 0.967, 0.975, 0.2275], ["Si", 0.9327, 0.8694, 0.1462], ["O", 0.5442, 0.4068, 0.1888], ["O", 0.8176, 0.7819, 0.7357], ["O", 0.7462, 0.6531, 0.2408], ["Si", 0.6595, 0.3453, 0.1998], ["N", 0.7262, 0.8725, 0.3368], ["Si", 0.8135, 0.5358, 0.2558], ["Al", 0.6948, 0.5549, 0.7237], ["O", 0.3989, 0.4621, 0.889], ["O", 0.8282, 0.56, 0.7807], ["O", 0.1312, 0.6743, 0.2993], ["Si", 0.752, 0.327, 0.6023], ["O", 0.8037, 0.4963, 0.3852], ["N", 0.0594, 0.1923, 0.2157], ["N", 0.1981, 0.7909, 0.9411], ["O", 0.6733, 0.2443, 0.1074], ["Si", 0.9811, 0.2335, 0.5708]]}, "structure_after_r2scan": {"lattice_angstrom": [[11.74, 0.086, 0.178], [0.086, 12.394, -0.347], [0.178, -0.347, 12.176]], "sites_fractional": [["O", 0.9575, 0.5623, 0.224], ["O", 0.3454, 0.6895, 0.3647], ["O", 0.0566, 0.6816, 0.078], ["O", 0.6011, 0.2056, 0.8664], ["Si", 0.3608, 0.0863, 0.323], ["O", 0.26, 0.0565, 0.9074], ["Si", 0.4051, 0.2564, 0.488], ["O", 0.7551, 0.2664, 0.7152], ["Al", 0.167, 0.5178, 0.7748], ["N", 0.6516, 0.0292, 0.445], ["O", 0.5847, 0.5402, 0.8267], ["O", 0.4592, 0.3525, 0.7059], ["Si", 0.5325, 0.6494, 0.5755], ["O", 0.9712, 0.9317, 0.731], ["Si", 0.9516, 0.6148, 0.7983], ["O", 0.352, 0.2453, 0.8594], ["Si", 0.5218, 0.423, 0.6099], ["Al", 0.2461, 0.9243, 0.8713], ["Si", 0.6032, 0.1162, 0.5527], ["Si", 0.2025, 0.9535, 0.4811], ["Si", 0.3637, 0.8497, 0.6294], ["O", 0.8733, 0.1694, 0.3168], ["Si", 0.1901, 0.3516, 0.631], ["Si", 0.9968, 0.2346, 0.3359], ["O", 0.0135, 0.8771, 0.0446], ["Si", 0.5757, 0.9414, 0.352], ["Si", 0.7079, 0.1397, 0.1179], ["O", 0.7932, 0.8342, 0.1234], ["Al", 0.2138, 0.741, 0.4097], ["O", 0.4364, 0.145, 0.0148], ["O", 0.6189, 0.8675, 0.7499], ["Si", 0.8011, 0.0422, 0.9491], ["N", 0.935, 0.7805, 0.2548], ["N", 0.9728, 0.7415, 0.8701], ["O", 0.3848, 0.2125, 0.363], ["O", 0.1129, 0.0166, 0.5626], ["Si", 0.6995, 0.7878, 0.6683], ["Si", 0.2949, 0.7307, 0.836], ["N", 0.2754, 0.8516, 0.5255], ["O", 0.5265, 0.686, 0.2366], ["O", 0.5041, 0.0156, 0.8509], ["O", 0.4099, 0.6802, 0.8868], ["Si", 0.3708, 0.3599, 0.8092], ["Si", 0.9061, 0.8488, 0.8077], ["N", 0.8975, 0.9403, 0.4739], ["O", 0.4654, 0.5414, 0.6116], ["O", 0.0482, 0.2067, 0.4515], ["N", 0.8766, 0.3357, 0.5372], ["O", 0.2856, 0.0964, 0.2133], ["O", 0.9728, 0.3619, 0.3362], ["O", 0.7967, 0.1103, 0.8419], ["Si", 0.1927, 0.1738, 0.1609], ["Si", 0.4773, 0.5672, 0.9056], ["O", 0.2398, 0.3835, 0.7569], ["O", 0.9198, 0.1326, 0.6173], ["O", 0.4809, 0.0204, 0.296], ["O", 0.6895, 0.2173, 0.5163], ["O", 0.0407, 0.528, 0.8467], ["N", 0.6335, 0.0794, 0.6805], ["O", 0.7766, 0.4376, 0.1824], ["Si", 0.7582, 0.9206, 0.4586], ["Si", 0.0338, 0.6702, 0.2118], ["O", 0.1303, 0.8824, 0.3829], ["N", 0.664, 0.4314, 0.6222], ["Si", 0.7791, 0.7751, 0.2437], ["O", 0.6806, 0.3011, 0.3223], ["Al", 0.9344, 0.1048, 0.187], ["O", 0.485, 0.3597, 0.4951], ["O", 0.9985, 0.5136, 0.4858], ["N", 0.3146, 0.8439, 0.7626], ["O", 0.1564, 0.4813, 0.6209], ["O", 0.4961, 0.8457, 0.3892], ["O", 0.2411, 0.6305, 0.7692], ["O", 0.4476, 0.7468, 0.6108], ["O", 0.7059, 0.8528, 0.5559], ["O", 0.0045, 0.6306, 0.6728], ["Si", 0.4759, 0.7161, 0.3596], ["Si", 0.9087, 0.4298, 0.44], ["Si", 0.076, 0.5824, 0.5674], ["Si", 0.068, 0.7652, 0.9768], ["O", 0.6528, 0.0655, 0.0071], ["N", 0.2176, 0.2297, 0.0485], ["O", 0.5104, 0.5691, 0.0312], ["Al", 0.9723, 0.9969, 0.6037], ["Si", 0.3097, 0.1695, 0.9594], ["N", 0.6553, 0.6627, 0.6436], ["Al", 0.7199, 0.1725, 0.3578], ["O", 0.0751, 0.2876, 0.6471], ["Al", 0.5323, 0.5658, 0.1645], ["O", 0.4729, 0.1582, 0.5433], ["O", 0.5511, 0.6469, 0.4427], ["O", 0.1495, 0.6652, 0.5092], ["Al", 0.9861, 0.8958, 0.3561], ["Si", 0.5483, 0.9748, 0.7272], ["O", 0.2826, 0.2914, 0.5507], ["Si", 0.6992, 0.1676, 0.7727], ["O", 0.6849, 0.0944, 0.2353], ["N", 0.8439, 0.1018, 0.0689], ["Si", 0.5409, 0.1122, 0.9339], ["O", 0.2814, 0.0394, 0.4166], ["O", 0.8369, 0.9219, 0.9103], ["O", 0.4509, 0.9573, 0.6382], ["O", 0.9526, 0.9736, 0.2296], ["Si", 0.9251, 0.8684, 0.1451], ["O", 0.5577, 0.4408, 0.2104], ["O", 0.8187, 0.785, 0.7296], ["O", 0.7526, 0.6473, 0.2399], ["Si", 0.6664, 0.3615, 0.2106], ["N", 0.7108, 0.869, 0.3297], ["Si", 0.8272, 0.5358, 0.2573], ["Al", 0.694, 0.5509, 0.7291], ["O", 0.3849, 0.4654, 0.8885], ["O", 0.8267, 0.5663, 0.7882], ["O", 0.1376, 0.6854, 0.2879], ["Si", 0.7449, 0.3216, 0.5978], ["O", 0.812, 0.5026, 0.3851], ["N", 0.0642, 0.1787, 0.2224], ["N", 0.201, 0.7988, 0.9346], ["O", 0.6679, 0.2637, 0.1105], ["Si", 0.9776, 0.2347, 0.5683]]}, "run_times": ["r²SCAN and HSE06 on the channel's crystal in our DFT code (8 atoms): 8 s on 16 vCPUs (Intel Xeon).", "melt, quench and vibrations of the glass with PET-MAD, 6 runs (120 atoms): 2,501 to 3,074 s each on 4 vCPUs (AMD EPYC).", "r²SCAN relaxation of the glass in our DFT code, 6 runs (120 atoms): 108 to 483 s each on 16 vCPUs (AMD EPYC, Intel Xeon).", "levels of the glass in our DFT code, once with HSE06 and twice with dielectric-dependent PBE0, 6 runs (120 atoms): 172 to 740 s each on 16 vCPUs (AMD EPYC, Intel Xeon).", "melt and quench of the insulator on the channel with PET-MAD, 10 runs (288 atoms): 874 to 2,252 s each on 16 vCPUs (AMD EPYC, Intel Xeon).", "r²SCAN relaxation of the stack in our DFT code, 10 runs (384 atoms): 168 to 975 s each on 16 vCPUs (AMD EPYC, Intel Xeon)."]}